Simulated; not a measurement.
{"formula": "BaSm2CoO5", "space_group": "Immm", "property": "magnetic ground state among collinear orders", "method": {"name": "r²SCAN+U (U = 2.3 eV on Co)", "program": "our DFT code", "known_error": "On oxides and halides with a U in our tests, it told rightly whether a magnet has a net moment or is an antiferromagnet in 158 of 184, missed measured ordered moments by 0.3 μB on average, and gave an order to 10 of 11 that really have none. Its competing phases and elements may have used one too. Put on one zero, their energies agreed within 0.13 meV per atom in nine of ten, but about one magnetic run in fifty ended in another state."}, "notes": ["The moments are spins alone, and a site's is that within a sphere whose radius is about 0.4 of its atom's shortest bond.", "A label such as O2 counts that element's sites, in the structure's order.", "Sm is calculated as trivalent, with its 4f electrons held in the core, so their moment and levels are left out. Its PAW file is pslibrary's, regenerated with an added f projector that was set by agreement with VASP.", "Sm's empty 4f level may really lie below the conduction band, and narrow the gap.", "In our tests on oxides, the gap in r²SCAN with a U missed measured ones by 0.5 eV on average, and was about as often too wide as too narrow."], "caution": "Some of these results are doubtful; see the notes after them.", "structure": {"cell": {"a": 3.79, "b": 5.889, "c": 11.718}, "sites": [["Ba", "2a", 0, 0, 0], ["Sm", "4j", 0.5, 0, 0.2969], ["Co", "2c", 0.5, 0.5, 0], ["O", "2d", 0.5, 0, 0.5], ["O", "8l", 0, 0.2421, 0.3523]], "relaxed_in": "r²SCAN+U (U = 2.3 eV on Co)", "starting_structure": "a measured one from the Crystallography Open Database"}, "values": {"magnetic_order_without_4f_moments": "antiferromagnetic", "kind_of_order_is_decided_in_this_method": true, "net_moment_without_4f_moments_μB_per_formula_unit": 0.0, "site_moments_without_4f_moments_μB": {"Co": [2.46, -2.46], "O2": [0.04, -0.04]}, "list_of_orders": [{"order": "the ground state's order (spins opposed in all of the Co–Co pairs at 3.80 Å, none at 5.89 Å and half at 6.83 Å)", "energy_meV_per_magnetic_atom": -53}, {"order": "spins opposed in all of the Co–Co pairs at 3.80 Å, all at 5.89 Å and half at 6.83 Å", "energy_meV_per_magnetic_atom": -53}, {"order": "spins opposed in none of the Co–Co pairs at 3.80 Å, none at 5.89 Å and all at 6.83 Å", "energy_meV_per_magnetic_atom": -0.4}, {"order": "spins opposed in none of the Co–Co pairs at 3.80 Å, all at 5.89 Å and half at 6.83 Å", "energy_meV_per_magnetic_atom": -0.3}, {"order": "parallel spins", "energy_meV_per_magnetic_atom": 0}]}, "ground_state": {"method": "r²SCAN+U", "program": "our DFT code", "energy_above_hull_meV_per_atom": 0}, "notes_on_the_results": {"notes": ["By their coarse meshes of k-points, the list's energies can be several meV off.", "Spins are opposed in all of the Co–Co pairs at 3.79 Å. The spins form alternating (101) layers, 3.6 Å apart. The pairs that O bridges at over 140° are Co–O–Co at 3.79 Å (180°), all opposed.", "This is the lowest state found from six collinear starts. The list's distances and energies, per Co, are from rougher runs with fewer k-points, on the structure relaxed from parallel spins. With the two compared states relaxed and with the full k-points, this state lies 54 meV per Co below parallel spins. The list leaves out the state without moments, which lies at +1979.", "The electrons with a U may settle in several states, and this is the lowest that a search found in this cell."]}}